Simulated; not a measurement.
{"formula": "LaCuOSe", "space_group": "P4/nmm", "property": "doping limits", "method": {"name": "r²SCAN supercells of the charged native defects, at one k-point, corrected for their size, and set against HSE06's band edges", "program": "VASP 6.6.1, with our DFT code for the band edges and the permittivity, and pydefect 0.10.1 for the correction", "known_error": "Where two crystals' limits differed by 0.75 eV or more, the one with the lower value had reached the higher measured carrier density in 26 of 26 p-type pairs, mostly against three oxides, and 36 of 47 n-type ones, and in wide gaps the limits can be too hopeful by 0.7 eV or more."}, "notes": ["The limits are from vacancies of La, Cu, O and Se; interstitial La, Cu, O and Se; the antisites O on La, O on Cu, Se on La, Se on Cu, La on O, La on Se, La on Cu, Cu on O, Cu on Se and Cu on La. Net charges are in brackets, with any spin. With its electrons paired, each is taken at its usual charges, or, if it has none, at growing charges of both signs, up to one that is too great for it, and beyond 4 only as far as its ions' full charges lead. Unpaired electrons are tried where one of those states has a level for them. A listed state needn't be the defect's stable one anywhere in the gap, and at a high charge may include carriers that the host traps beside it. The supercell has 64 atoms, and its images lie 11.5 Å apart. There, at one mean-value k-point, away from Γ, VASP relaxed 113 defect structures with PBEsol, and then, with r²SCAN, each defect's best at each charge that it held. A relaxation stops, often at its first step in the second functional, once it is predicted to gain under 4 meV more in the first or 8 meV in the second, and that gain is counted. One that runs out of steps may have up to 50 meV left. The size correction (after Kumagai and Oba) uses a static permittivity of 17 to 21 by axis.", "A limit is the Fermi level at which the first of these native defects costs nothing, and says nothing of whether a dopant dissolves or is shallow.", "Aligned by the mean electrostatic potential, HSE06's valence-band top lies 0.59 eV below r²SCAN's, and its conduction-band bottom 0.26 eV above r²SCAN's, whose gap is 1.86 eV with the supercell's settings. HSE06 can make a gap this wide too narrow, and both limits too hopeful. In our tests the limits were up to 0.7 eV too hopeful in main-group oxides and nitrides, and the gaps fell shortest in salts, while those of titanates and a tantalate were about right. The chemical potentials are bounded by the crystal's competing phases, calculated in our DFT code with r²SCAN at 0 K, and by O₂ at 1000 K and 1 bar, with free energies from CODATA and the NIST-JANAF tables. Any lower form of its own formula is ignored.", "The remaining notes are on the crystal's structure and ground state.", "r²SCAN puts Cu's and Ag's filled d levels too high, so such a compound's gap is typically 0.6 to 1.1 eV too narrow, and can close."], "structure": {"origin_choice": 2, "cell": {"a": 4.057, "c": 8.815}, "sites": [["La", "2c", 0.25, 0.25, 0.3596], ["Cu", "2a", 0.75, 0.25, 0], ["O", "2b", 0.75, 0.25, 0.5], ["Se", "2c", 0.25, 0.25, 0.8331]], "relaxed_in": "r²SCAN", "starting_structure": "a measured one from the Crystallography Open Database"}, "values": {"host_band_gap_eV": 2.71, "p_type_limit_above_valence_band_eV": -0.9, "n_type_limit_below_conduction_band_eV": 1.99, "growth_for_these_limits": "the best for each doping", "are_only_lower_bounds": true}, "ground_state": {"method": "r²SCAN", "program": "our DFT code", "energy_above_hull_meV_per_atom": 0, "magnetic_order": "none"}, "notes_on_the_results": {"notes": ["p-type limit: −0.90 eV, counted from the valence-band top into the gap, and so inside the band. Only with the Fermi level there would the Se vacancy (2+) cost nothing. This is in the growth that favours p-type doping most, with chemical potentials, counted from the elements at 0 K, of −6.85 eV for La, −0.25 eV for Cu, −1.64 eV for O and −0.16 eV for Se, in equilibrium with solid CuSe from our own calculations, solid La₂O₂(SeO₃) from our own calculations and solid La₄O₄Se₃ from the Materials Project. The limit depends on how stable solid CuSe really is, for which only a predicted structure was used.", "In that growth, with the Fermi level at the valence-band top, the formation energies, in the order in which the donors would pin it, are 1.80 eV for the Se vacancy (2+), 2.06 eV for the O vacancy (2+), 1.14 eV for interstitial Cu (+), 3.74 eV for Cu on O (3+), 8.31 eV for La on Se (5+), 10.08 eV for La on O (5+), 8.81 eV for La on Se (4+, spin 1/2), 4.44 eV for La on Cu (2+), 6.67 eV for interstitial La (3+), 4.65 eV for Cu on O (2+, spin 1/2), 2.44 eV for Cu on Se (+), 10.75 eV for La on O (4+, spin 1/2), 8.19 eV for La on Se (3+), 2.98 eV for the Se vacancy (+, spin 1/2), 3.00 eV for the O vacancy (+, spin 1/2), 11.63 eV for La on O (3+), 7.82 eV for interstitial La (2+, spin 1/2), 9.56 eV for La on Se (2+, spin 1/2), 5.31 eV for Se on La (+), 5.57 eV for Cu on O (+), 13.13 eV for La on O (2+, spin 1/2), 11.17 eV for La on Se (+, spin 1) and 14.75 eV for La on O (+, spin 1). Where a defect costs more at a greater charge, by these energies it never takes that charge with the Fermi level in the gap. Around the Se vacancy (2+), its 4 nearest Cu (at first 2.51 Å away) move about 0.6 Å outwards.", "n-type limit: 1.99 eV, counted from the conduction-band bottom into the gap. With the Fermi level there, the Cu vacancy (−) costs nothing. This is in the growth that favours n-type doping most, with chemical potentials, counted from the elements at 0 K, of −5.15 eV for La, 0.00 eV for Cu, −3.26 eV for O and −0.48 eV for Se, in equilibrium with elemental Cu, solid Cu₃Se₂ from the Materials Project and solid La₂Se₃ (structure by analogy).", "In that growth, with the Fermi level at the conduction-band bottom, the formation energies, in the order in which the acceptors would pin it, are −1.99 eV for the Cu vacancy (−), −2.77 eV for the La vacancy (3−), −1.51 eV for O on Cu (3−), −0.93 eV for Cu on La (2−), −2.06 eV for O on La (5−), −1.88 eV for Se on La (5−), −1.33 eV for Se on La (4−, spin 1/2), −0.12 eV for O on Cu (2−, spin 1/2), −0.11 eV for interstitial O (2−), 0.32 eV for Se on La (3−), 0.33 eV for O on La (3−), 0.33 eV for Cu on La (−, spin 1/2), 0.75 eV for interstitial Se (2−), 1.66 eV for Cu on Se (4−, spin 1/2), 1.60 eV for Cu on Se (3−), 1.30 eV for the Se vacancy (2−), 0.71 eV for O on Cu (−), 1.59 eV for Se on La (2−, spin 1/2), 1.94 eV for Cu on Se (2−, spin 1/2), 1.85 eV for the Se vacancy (−, spin 1/2), 1.87 eV for interstitial Se (−, spin 1/2), 2.27 eV for Cu on Se (−), 10.36 eV for La on Se (4−, spin 1/2), 2.69 eV for Se on La (−), 10.12 eV for La on Se (3−), 10.05 eV for La on Se (2−, spin 1/2), 6.48 eV for Cu on O (−), 13.68 eV for La on O (2−, spin 1/2), 10.45 eV for La on Se (−, spin 1) and 13.90 eV for La on O (−, spin 1). Where a defect costs more at a greater charge, by these energies it never takes that charge with the Fermi level in the gap. For a lower form of Se on La (3−) and La on O (3−) there is only a rough estimate from PBEsol, by which each would pin the Fermi level later. Around the Cu vacancy (−), its 4 nearest Se (at first 2.51 Å away) move about 0.05 Å outwards, and its 4 nearest Cu (at first 2.87 Å away) move by under 0.05 Å on average.", "O on La (+), O on Cu (+), Se on La (3+), Se on La (2+), Se on Cu (3+), Se on Cu (+), Se on Cu (2+), Cu on Se (3+), Cu on Se (2+) and O on La (−) are left out, since each doesn't hold that charge here, and takes electrons from the valence band or from distant atoms. Cu on O (3−) and Cu on O (2−) are left out, since each doesn't hold that charge here, and gives electrons to the conduction band or to distant atoms. La on Cu (+) is left out, since it gave no energy, so a limit may in truth lie deeper in the gap. Whether a defect holds a charge was tested only in PBEsol or r²SCAN, so a state that is left out might be held with the Fermi level between r²SCAN's band edge and HSE06's. The p-type limit lies beyond r²SCAN's own band edge, so such a state could pin the Fermi level sooner. One of the runs for each of La on Se (−, spin 1), La on Se (3−) and La on Se (4−, spin 1/2) gave no usable energy, so a cheaper form may have been missed. A hole or an electron in a wide orbital that is made of a band's own states is taken to move with that band's edge from r²SCAN to HSE06. The formation energies above include that change, which is 0.59 eV for the Se vacancy (+, spin 1/2), 2.37 eV for Se on La (+), 0.59 eV for La on Se (4+, spin 1/2) and 0.52 eV for Cu on O (−). Far inside a band, a charge state that wasn't calculated can form first. So may one that the defect doesn't hold at the band's edge. Such a limit can therefore be too hopeful, by up to about 1 eV."]}, "run_times": {"this_property": ["Our DFT code, r²SCAN single point (8 atoms, 64 k-points): 8 s on 4 vCPUs (AMD EPYC).", "Our DFT code, HSE06 single point with band energies (8 atoms, 64 k-points, bands at 2 k-points): 39 s on 16 vCPUs (AMD EPYC).", "Our DFT code, r²SCAN single point with band energies (8 atoms, 128 k-points, bands at 4 k-points): 8 s on 4 vCPUs (AMD EPYC).", "Our DFT code, r²SCAN DFPT Γ-point phonons, permittivity and Born charges with their ground state (8 atoms, 100 k-points, further k-points of its own for the field's response): 32 s on 16 vCPUs (AMD EPYC).", "pydefect, finite-size charge corrections, 167 runs: 1 to 3 s each on 4 vCPUs, summing to 5.8 min.", "Its runs, timed or not, include those on the perfect crystal, and any on an element, but not those behind its hull of competing phases."]}}